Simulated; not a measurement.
{"material": "amorphous Si₆₄H₂₄C₁₂ at 2.079 g/cm³", "family": "covalent amorphous films", "design": {"base": "Si", "second": "H", "second_percent": 24, "third": "C", "third_percent": 12, "fourth": null, "fourth_percent": 0, "packing": 92}, "nominal_atomic_percent": {"C": 12.0, "H": 24.0, "Si": 64.0}, "method": "One cell of this glass, which learned potentials quenched from the melt and DFT then relaxed. One cell's values scatter about the glass's. Springs hindered gas molecules from forming while it was hot, and where there is Si they also hinder any O from bonding to C or H. The density is an input. So fast a quench leaves far more dangling bonds than a real film has, and the composition may really crystallise or unmix. VASP then calculated the cells in r²SCAN+rVV10 at one k-point, without spin. A cell counts as relaxed if no force is over 0.15 eV/Å. A learned potential proposes how the ions follow a strain or a field, and directions in which it slides are pinned. That can leave one cell's modulus a fifth too high. The moduli are Voigt's averages, an upper bound. Neighbours are counted within 0.4 Å of the sum of their covalent radii but not across four-membered rings, and their means are over the atoms other than hydrogen. The mean bond length averages each kind of bond's median, and leaves out bonds to hydrogen. The formation energy is from the elements' crystals and molecules, whose runs had their own cutoff and k-meshes, with no correction. The electrons' responses are plain r²SCAN's. The spectrum is of independent electrons on a finer mesh, with the empty bands raised by HSE06's shift. The index is at 633 nm, from ε∞ in a finite field, with that spectrum's dispersion. A defect's absorption can pull a cell's index below √ε∞.", "check_against_measurements": {"summary": "Against measurements on deposited films, at their measured densities, this method's mean error, and its root-mean-square error in a change, were: Young's modulus 15% high and 31% (9 cases, and 4 with no value); index 31% high and 76% (10 cases, and 7 with no value); dielectric constant κ 4% low and 23% (13 cases, and 1 with no value). Over amorphous materials of all sorts, they were 1% high and 2% for 50 bond lengths, and 1% high and 13% for 53 coordination numbers. The index did no better than predicting no change. No formation energy or thermal conductivity was compared.", "properties": {"Young's modulus": {"bar": "missed, with an error in a change of 31%, against a bar of 22% and 143% for predicting no change", "least_change_taken_as_resolved": "37%"}, "dielectric constant κ": {"bar": "missed, with an error in a change of 23%, against a bar of 15% and 40% for predicting no change", "least_change_taken_as_resolved": "27%"}, "mean bond length": {"bar": "missed, with an error in a change of 2.7% among films, against a bar of 2% and 22% for predicting no change", "least_change_taken_as_resolved": "4%"}, "mean coordination number": {"bar": "missed, with an error in a change of 13% (15% among films), against a bar of 10% and 69% for predicting no change", "least_change_taken_as_resolved": "17%"}}, "failed": {"refractive index": "an error in a change of 76%, against a bar of 3.5% and 18% for predicting no change"}}, "caution": "Some of these results are doubtful; see the notes after them.", "atoms_in_the_cell": {"C": 14, "H": 28, "Si": 75}, "density_g_per_cm3": 2.079, "youngs_modulus_gpa": 93.103, "mean_coordination": 3.955, "mean_bond_length_angstrom": 2.252, "formation_energy_ev_per_atom": 0.227, "pressure_gpa": -2.444, "bulk_modulus_gpa": 54.995, "shear_modulus_gpa": 38.225, "hse06_gap_between_levels_at_gamma_ev": 0.554, "failures": ["It gave no response to a field. Its gap in r²SCAN is under 0.25 eV, which is too narrow for a finite field."], "structure_from_the_learned_potential": {"cubic_cell_side_angstrom": 12.252, "positions_angstrom": {"C": [[6.976, 7.745, 3.265], [1.865, 0.854, 2.18], [9.765, 7.135, 4.346], [10.104, 4.712, 2.233], [7.601, 4.797, 4.317], [7.979, 11.2, 9.246], [4.757, 6.143, 4.673], [11.726, 2.181, 4.059], [4.145, 0.393, 1.233], [3.252, 0.295, 2.481], [7.038, 6.955, 9.2], [9.439, 7.835, 1.083], [10.858, 5.916, 11.32], [8.101, 6.813, 10.273]], "H": [[1.925, 1.848, 1.715], [7.17, 11.095, 9.969], [4.976, 0.131, 8.809], [1.84, 6.371, 0.114], [9.028, 2.605, 3.89], [6.828, 8.024, 9.038], [4.831, 1.243, 1.247], [4.761, 11.757, 1.098], [5.917, 5.432, 2.285], [8.469, 3.994, 10.04], [10.815, 1.64, 4.34], [4.33, 2.883, 11.995], [7.576, 1.823, 9.983], [9.15, 9.147, 11.034], [4.514, 3.123, 9.729], [0.89, 1.873, 11.027], [4.535, 11.585, 10.86], [3.074, 1.491, 9.16], [7.002, 0.473, 11.993], [8.644, 10.347, 9.359], [8.538, 12.106, 9.484], [11.908, 6.692, 1.422], [3.534, 0.503, 0.336], [3.219, 8.35, 4.22], [1.874, 1.377, 4.784], [7.743, 4.995, 0.781], [8.922, 2.961, 0.333], [0.686, 6.983, 9.819]], "Si": [[0.429, 7.847, 6.501], [1.753, 4.713, 5.605], [2.19, 9.125, 1.641], [3.989, 4.469, 4.973], [3.83, 7.382, 8.039], [8.797, 8.134, 2.942], [3.664, 9.744, 8.672], [7.023, 11.615, 2.833], [7.284, 4.264, 6.136], [10.27, 4.211, 6.086], [5.054, 6.081, 12.09], [3.875, 7.457, 1.404], [11.68, 7.506, 4.321], [7.705, 3.13, 3.398], [9.575, 11.322, 5.5], [10.658, 5.425, 8.032], [9.466, 5.719, 10.071], [11.594, 7.483, 10.236], [9.103, 10.573, 3.322], [8.582, 3.935, 1.407], [5.27, 6.236, 9.637], [4.106, 1.129, 6.277], [5.4, 3.966, 8.874], [10.885, 1.245, 8.976], [4.183, 10.142, 10.967], [0.396, 2.315, 7.82], [5.77, 8.644, 2.056], [1.182, 6.011, 3.804], [0.864, 10.14, 6.353], [5.176, 3.269, 6.602], [7.399, 11.517, 0.526], [6.358, 9.46, 12.176], [6.329, 8.78, 4.795], [10.693, 9.392, 0.898], [7.602, 3.063, 9.16], [3.963, 4.107, 0.508], [10.96, 10.314, 7.215], [9.06, 7.571, 6.208], [0.043, 9.187, 2.708], [10.785, 7.84, 7.859], [1.809, 6.143, 7.469], [5.293, 7.183, 6.162], [9.663, 11.504, 1.171], [0.489, 4.563, 8.725], [3.537, 3.497, 2.88], [11.657, 2.16, 11.028], [11.438, 3.181, 2.445], [3.36, 6.968, 3.644], [0.828, 12.126, 0.961], [2.376, 1.088, 7.905], [8.291, 8.081, 11.658], [10.562, 6.26, 0.97], [5.221, 10.338, 3.577], [11.759, 11.257, 9.257], [9.442, 5.289, 4.066], [7.233, 11.243, 7.522], [0.902, 10.876, 4.158], [4.95, 11.513, 7.589], [6.33, 5.995, 3.593], [4.134, 1.368, 3.856], [11.109, 1.186, 0.884], [8.774, 2.669, 7.136], [12.157, 4.508, 11.004], [11.949, 9.651, 11.111], [6.541, 1.248, 4.088], [1.725, 11.095, 8.298], [7.944, 0.727, 6.065], [3.027, 10.788, 3.13], [7.275, 6.372, 7.281], [8.033, 9.635, 6.05], [1.741, 4.88, 0.152], [0.0, 3.11, 5.662], [0.856, 0.928, 3.791], [1.287, 4.239, 2.33], [1.839, 10.329, 11.951]]}}, "structure_relaxed_by_dft": {"cubic_cell_side_angstrom": 12.252, "positions_angstrom": {"C": [[6.956, 7.762, 3.279], [1.902, 0.873, 2.145], [9.762, 7.168, 4.375], [10.098, 4.724, 2.2], [7.592, 4.817, 4.307], [7.847, 11.108, 9.323], [4.729, 6.156, 4.67], [11.734, 2.183, 4.047], [4.209, 0.403, 1.253], [3.288, 0.301, 2.48], [7.008, 6.972, 9.193], [9.434, 7.842, 1.088], [10.891, 5.901, 11.292], [8.082, 6.852, 10.286]], "H": [[1.978, 1.908, 1.758], [7.312, 10.278, 9.801], [4.941, 0.151, 8.852], [1.838, 6.37, 12.23], [9.076, 2.652, 3.904], [6.804, 8.043, 8.994], [4.893, 1.26, 1.291], [4.821, 11.758, 1.121], [5.877, 5.42, 2.28], [8.478, 3.991, 10.0], [10.822, 1.624, 4.308], [4.405, 2.884, 11.957], [7.555, 1.792, 9.86], [9.199, 9.182, 11.073], [4.517, 3.073, 9.689], [0.949, 1.797, 11.082], [4.534, 11.66, 10.866], [3.02, 1.499, 9.203], [6.997, 0.543, 12.047], [8.916, 10.889, 9.367], [7.648, 12.021, 9.887], [11.91, 6.71, 1.407], [3.617, 0.527, 0.34], [3.149, 8.351, 4.252], [1.92, 1.398, 4.728], [7.723, 4.898, 0.697], [8.973, 2.863, 0.386], [0.793, 6.94, 9.834]], "Si": [[0.444, 7.828, 6.504], [1.744, 4.686, 5.568], [2.201, 9.132, 1.654], [3.968, 4.468, 4.95], [3.821, 7.36, 8.067], [8.782, 8.164, 2.96], [3.647, 9.738, 8.687], [6.989, 11.643, 2.89], [7.235, 4.281, 6.116], [10.279, 4.219, 6.043], [5.204, 6.095, 12.143], [3.895, 7.463, 1.391], [11.68, 7.53, 4.336], [7.724, 3.128, 3.424], [9.566, 11.279, 5.483], [10.62, 5.398, 8.002], [9.451, 5.776, 10.061], [11.69, 7.423, 10.241], [9.087, 10.606, 3.293], [8.575, 3.888, 1.396], [5.251, 6.224, 9.669], [4.091, 1.128, 6.301], [5.383, 3.965, 8.865], [10.843, 1.151, 9.01], [4.216, 10.206, 10.982], [0.336, 2.261, 7.803], [5.736, 8.692, 2.071], [1.155, 6.01, 3.787], [0.902, 10.105, 6.337], [5.144, 3.284, 6.594], [7.408, 11.592, 0.58], [6.379, 9.527, 12.219], [6.331, 8.801, 4.829], [10.701, 9.382, 0.88], [7.616, 3.075, 9.106], [4.008, 4.116, 0.446], [10.999, 10.295, 7.198], [9.046, 7.569, 6.23], [0.041, 9.201, 2.724], [10.822, 7.817, 7.926], [1.817, 6.113, 7.439], [5.277, 7.198, 6.171], [9.693, 11.505, 1.172], [0.474, 4.525, 8.687], [3.519, 3.527, 2.832], [11.698, 2.088, 11.012], [11.44, 3.195, 2.431], [3.329, 6.989, 3.63], [0.918, 0.002, 0.824], [2.348, 1.109, 7.927], [8.282, 8.129, 11.669], [10.562, 6.26, 0.955], [5.204, 10.345, 3.622], [11.795, 11.193, 9.298], [9.44, 5.309, 4.061], [7.206, 11.245, 7.569], [0.908, 10.892, 4.166], [4.93, 11.524, 7.63], [6.306, 6.003, 3.581], [4.127, 1.389, 3.881], [11.116, 1.196, 0.88], [8.732, 2.73, 7.047], [12.172, 4.452, 10.979], [11.977, 9.593, 11.109], [6.543, 1.273, 4.158], [1.732, 11.092, 8.287], [7.966, 0.707, 6.106], [3.025, 10.789, 3.13], [7.246, 6.372, 7.285], [8.03, 9.638, 6.113], [1.787, 4.875, 0.078], [12.249, 3.101, 5.659], [0.873, 0.936, 3.766], [1.269, 4.285, 2.263], [1.856, 10.326, 11.946]]}}, "notes_on_the_results": {"known_limit": "A later test found that the cells of amorphous Si₆₄H₂₄C₁₂ at 2.079 g/cm³ (a packing of 92) have partly unmixed. On average, Si is 92% of the atoms in a cell's richer half and 42% in the other, where a random mix would give about 71% and 57%. The means over the cells may therefore depend on their size, and needn't be a uniform film's. "}, "run_times": ["melt and quenches on learned NEPs in LAMMPS, and an anneal on PET-MAD-S 1.6, 6 runs (116 to 117 atoms): 2,950 to 6,928 s each on 4 vCPUs (AMD EPYC, Intel Xeon).", "r²SCAN+rVV10 relaxation in VASP, 6 runs (116 to 117 atoms): 490 to 1,920 s each on 16 vCPUs (AMD EPYC, Intel Xeon).", "r²SCAN response to a field in VASP, 2 runs (117 atoms): 2,013 to 3,257 s each on 16 vCPUs (AMD EPYC).", "r²SCAN+rVV10 force constants in VASP, 2 runs (117 atoms): 991 to 1,248 s each on 16 vCPUs (AMD EPYC).", "r²SCAN+rVV10 elastic constants in VASP, 6 runs (116 to 117 atoms): 1,071 to 1,768 s each on 16 vCPUs (AMD EPYC).", "HSE06 levels in VASP, 4 runs (116 to 117 atoms): 95 to 180 s each on 16 vCPUs (AMD EPYC, Intel Xeon).", "r²SCAN optical spectrum in VASP, 4 runs (116 to 117 atoms): 366 to 781 s each on 16 vCPUs (AMD EPYC, Intel Xeon).", "r²SCAN response to a field in VASP, with no result, 2 runs: 57 to 100 s each on 16 vCPUs (AMD EPYC, Intel Xeon)."]}